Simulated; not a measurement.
{"formula": "Ca2MoN3", "space_group": "C2/c", "property": "plasma frequency and Fermi velocity", "method": {"name": "r²SCAN", "program": "The DFT code and BoltzTraP2 26.3.1", "known_error": "In our tests on 28 metals, its plasma frequencies missed the measured ones by 13% in the median and were mostly too high, most of all in the magnets Fe and FeSn, at 1.7 and 2.6 times the measured."}, "notes": ["BoltzTraP2 interpolated the bands from 3614 irreducible k-points. The sums over the Fermi surface are at 300 K, without spin–orbit coupling. The plasma frequency is Drude's, unscreened. All electrons are taken to have one mean free path λ, which isn't calculated. Correlations that make electrons heavier are left out."], "caution": "Some of these results are doubtful; see the notes after them.", "values": {"plasma_frequency_eV": 0.78, "rms_fermi_velocity_1e5_m_per_s": 1.35, "resistivity_times_mean_free_path_1e-16_ohm_m2": 123, "lowest_plasma_frequency_eV": 0.65, "highest_plasma_frequency_eV": 0.89, "resistivity_times_mean_free_path_along_best_axis_1e-16_ohm_m2": 94.2, "resistivity_times_mean_free_path_along_worst_axis_1e-16_ohm_m2": 163}, "structure": {"cell": {"a": 5.478, "b": 10.682, "c": 11.964, "beta": 96.09}, "sites": [["Ca", "8f", 0.226, 0.2042, 0.3578], ["Ca", "8f", 0.2341, 0.1139, 0.9243], ["Mo", "8f", 0.2183, 0.497, 0.8336], ["N", "4e", 0, 0.0051, 0.25], ["N", "4e", 0, 0.3741, 0.25], ["N", "8f", 0.1752, 0.3307, 0.8757], ["N", "8f", 0.2386, 0.0894, 0.5364]], "relaxed_in": "r²SCAN", "starting_structure": "a calculated one from the Materials Project"}, "ground_state": {"method": "r²SCAN", "program": "dft", "energy_above_hull_meV_per_atom": 103, "magnetic_order": "none"}, "notes_on_the_results": {"notes": ["The plasma frequency is 0.89 eV at 6° from the normal to the bc plane, 0.78 at 6° from c and 0.65 along b, with a root mean square of 0.78. On their own k-mesh, these sums have 0.18 states per eV and atom at the Fermi level.", "The resistivity times λ is 94.2 × 10⁻¹⁶ Ω m² at 32° from the normal to the bc plane, 130 at 8° from [10−1] and 163 along b, with a harmonic mean of 123.", "In this method it has few carriers, whose number rests on a slight overlap of the bands, so these figures are only rough.", "The remaining notes are on the crystal's structure and ground state.", "Another structure of this formula, one built by analogy with a form of Ca₂CrN₃, in space group P-1, lies 35 meV per atom below the crystal."]}, "run_times": {"this_property": ["r²SCAN single point with band energies, 11 runs (24 atoms, 147 k-points): from 20 s (bands at 75 k-points) to 79 s (bands at 1,370 k-points) on 16 vCPUs (AMD EPYC), summing to 8.8 min.", "BoltzTraP2, band interpolation and Boltzmann transport, 4 runs (24 atoms, 4 bands): from 2 s (186 irreducible k-points) to 8 s (1,370 irreducible k-points) on 4 vCPUs (AMD EPYC), summing to 15 s.", "BoltzTraP2, band interpolation and Boltzmann transport (24 atoms, 4 bands, 3,614 irreducible k-points): 31 s on 32 vCPUs (AMD EPYC).", "Together these used 2.6 vCPU-hours."]}}